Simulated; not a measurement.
{"formula": "CdZn2O3", "space_group": "Cc", "property": "Raman spectrum", "method": {"name": "harmonic modes at Γ, from force constants, Born charges and Raman tensors by perturbation theory in r²SCAN, with Placzek's formula for a powder's areas at 532 nm and 300 K, off resonance", "program": "The DFT code, with our own scripts for the modes, their symmetries and their areas", "known_error": "In our tests on 40 insulators, half of 110 measured Raman lines were met within 1.4%, and nine in ten within 7%."}, "notes": ["Strongest means of largest area. Widths aren't calculated, and a narrow line may stand taller.", "Only a few kinds of bond are examined in naming a mode's motion, so it may also stretch others.", "Stability away from Γ wasn't calculated.", "The remaining notes are on the crystal's structure and ground state.", "The gap of an oxide of Zn, Cd, In or tetravalent Sn in r²SCAN is often half the real one."], "caution": "Some of these results are doubtful; see the notes after them.", "values": {"lines_allowed_by_symmetry": 33, "strongest_line_cm-1": null, "strongest_line_percent_of_area": null, "strongest_line_efficiency_1e-9_per_cm_per_sr": null, "total_efficiency_1e-9_per_cm_per_sr": null, "lines": [{"frequency_cm-1": 62, "symmetry": "A″", "area_percent_of_strongest": null, "kinetic_energy_and_motion": "Cd 67%, Zn 22%"}, {"frequency_cm-1": 70, "symmetry": "A′", "area_percent_of_strongest": null, "kinetic_energy_and_motion": "Cd 55%, Zn 34%"}, {"frequency_cm-1": 84, "symmetry": "A″", "area_percent_of_strongest": null, "kinetic_energy_and_motion": "Cd 62%, Zn 29%"}, {"frequency_cm-1": 92, "symmetry": "A′", "area_percent_of_strongest": null, "kinetic_energy_and_motion": "Zn 46%, Cd 44%"}, {"frequency_cm-1": 109, "symmetry": "A′", "area_percent_of_strongest": null, "kinetic_energy_and_motion": "Zn 66%, Cd 25%"}, {"frequency_cm-1": 113, "symmetry": "A″", "area_percent_of_strongest": null, "kinetic_energy_and_motion": "Zn 76%"}, {"frequency_cm-1": 132, "symmetry": "A″", "area_percent_of_strongest": null, "kinetic_energy_and_motion": "Zn 51%, Cd 42%"}, {"frequency_cm-1": 140, "symmetry": "A′", "area_percent_of_strongest": null, "kinetic_energy_and_motion": "Zn 64%, Cd 28%"}, {"frequency_cm-1": 150, "symmetry": "A′", "area_percent_of_strongest": null, "kinetic_energy_and_motion": "Zn 74%, Cd 19%"}, {"frequency_cm-1": 152, "symmetry": "A″", "area_percent_of_strongest": null, "kinetic_energy_and_motion": "Zn 74%, Cd 19%"}, {"frequency_cm-1": 216, "symmetry": "A″", "area_percent_of_strongest": null, "kinetic_energy_and_motion": "Zn 73%, Cd 25%"}, {"frequency_cm-1": 218, "symmetry": "A′", "area_percent_of_strongest": null, "kinetic_energy_and_motion": "Zn 76%, Cd 21%"}, {"frequency_cm-1": 220, "symmetry": "A′", "area_percent_of_strongest": null, "kinetic_energy_and_motion": "Zn 86%"}, {"frequency_cm-1": 226, "symmetry": "A″", "area_percent_of_strongest": null, "kinetic_energy_and_motion": "Zn 89%"}, {"frequency_cm-1": 245, "symmetry": "A″", "area_percent_of_strongest": null, "kinetic_energy_and_motion": "Zn 92%"}, {"frequency_cm-1": 355, "symmetry": "A′", "area_percent_of_strongest": null, "kinetic_energy_and_motion": "O 85%"}, {"frequency_cm-1": 370, "symmetry": "A′", "area_percent_of_strongest": null, "kinetic_energy_and_motion": "O 82%; stretches Zn–O"}, {"frequency_cm-1": 371, "symmetry": "A″", "area_percent_of_strongest": null, "kinetic_energy_and_motion": "O 84%; stretches Zn–O"}, {"frequency_cm-1": 391, "symmetry": "A″", "area_percent_of_strongest": null, "kinetic_energy_and_motion": "O 89%"}, {"frequency_cm-1": 399, "symmetry": "A′", "area_percent_of_strongest": null, "kinetic_energy_and_motion": "O 89%"}, {"frequency_cm-1": 415, "symmetry": "A″", "area_percent_of_strongest": null, "kinetic_energy_and_motion": "O 89%; stretches Zn–O"}, {"frequency_cm-1": 417, "symmetry": "A′", "area_percent_of_strongest": null, "kinetic_energy_and_motion": "O 89%; stretches Zn–O"}, {"frequency_cm-1": 436, "symmetry": "A″", "area_percent_of_strongest": null, "kinetic_energy_and_motion": "O 91%; stretches Zn–O"}, {"frequency_cm-1": 447, "symmetry": "A′", "area_percent_of_strongest": null, "kinetic_energy_and_motion": "O 90%; stretches Zn–O"}, {"frequency_cm-1": 456, "symmetry": "A″", "area_percent_of_strongest": null, "kinetic_energy_and_motion": "O 97%"}, {"frequency_cm-1": 469, "symmetry": "A′", "area_percent_of_strongest": null, "kinetic_energy_and_motion": "O 95%; stretches Zn–O"}, {"frequency_cm-1": 479, "symmetry": "A′", "area_percent_of_strongest": null, "kinetic_energy_and_motion": "O 94%; stretches Zn–O"}, {"frequency_cm-1": 479, "symmetry": "A″", "area_percent_of_strongest": null, "kinetic_energy_and_motion": "O 95%; stretches Zn–O"}, {"frequency_cm-1": 496, "symmetry": "A′", "area_percent_of_strongest": null, "kinetic_energy_and_motion": "O 95%; stretches Zn–O"}, {"frequency_cm-1": 497, "symmetry": "A″", "area_percent_of_strongest": null, "kinetic_energy_and_motion": "O 93%; stretches Zn–O"}, {"frequency_cm-1": 524, "symmetry": "A″", "area_percent_of_strongest": null, "kinetic_energy_and_motion": "O 98%; stretches Zn–O"}, {"frequency_cm-1": 534, "symmetry": "A″", "area_percent_of_strongest": null, "kinetic_energy_and_motion": "O 98%; stretches Zn–O"}, {"frequency_cm-1": 537, "symmetry": "A′", "area_percent_of_strongest": null, "kinetic_energy_and_motion": "O 98%; stretches Zn–O"}], "optical_modes_by_where_symmetry_allows_them": {"Raman and infrared": "16A′ + 17A″"}, "mean_electronic_permittivity": 5.57}, "structure": {"cell": {"a": 5.761, "b": 10.081, "c": 5.713, "beta": 108.58}, "sites": [["Cd", "4a", 0, 0.0876, 0], ["Zn", "4a", 0.0004, 0.4176, 0.0068], ["Zn", "4a", 0.0017, 0.2558, 0.508], ["O", "4a", 0.0987, 0.4189, 0.3716], ["O", "4a", 0.1405, 0.2671, 0.8741], ["O", "4a", 0.1429, 0.0986, 0.403]], "relaxed_in": "r²SCAN", "starting_structure": "a calculated one from the Alexandria database"}, "ground_state": {"method": "r²SCAN", "program": "dft", "energy_above_hull_meV_per_atom": 47, "magnetic_order": "none"}, "notes_on_the_results": {"notes": ["In r²SCAN the least direct gap is only 0.57 eV, under our limit of 0.7 eV, below which a response of third order depends strongly on the gap, and may not be converged. So the lines' areas are unsettled, and nothing that rests on them counts as a value.", "By the unsettled areas, the line of largest area, at 469 cm⁻¹ and of symmetry A′, has an efficiency of 971 × 10⁻⁹ per cm and steradian, and 40% of the area of all the transverse lines. Together, they have 2447 × 10⁻⁹ per cm and steradian.", "In the vibration at 469 cm⁻¹, with the largest move of an atom taken as 0.1 Å, the first-order changes of length include −0.06 to +0.10 Å for Zn–O (1.96 to 1.99 Å long, and changing most at 1.98) and −0.08 to −0.02 Å for Cd–O (2.19 Å long).", "For the three strongest lines by the unsettled areas, the sites with at least 15% of the kinetic energy are: O1 (39%), O2 (30%) and O3 (26%) in the A′ line at 469 cm⁻¹; O1 (45%) and O3 (45%) in the A′ line at 496 cm⁻¹; O2 (52%) and O1 (25%) in the A′ line at 417 cm⁻¹. An element's sites are numbered in the structure's order.", "With a least direct gap of only 0.57 eV in r²SCAN, the Raman strengths are rough, and in our test a gap of 1.2 eV gave ZnO the wrong strongest line. They grow fast as a gap narrows, so any error in the gap shows in them, and a laser of 2.33 eV that is near the real gap, or above it, gives other strengths, by resonance.", "Polar modes are given at their transverse frequencies, with only the Raman area that is scattered within about 15 cm⁻¹ of those. Their longitudinal and oblique waves scatter at other frequencies, up to 543 cm⁻¹, and are left out of the lines, the total and the shares."]}, "run_times": {"this_property": ["r²SCAN DFPT Γ-point phonons, permittivity and Born charges with their ground state (12 atoms, 294 k-points, further k-points of its own for the field's response): 6.1 min on 16 vCPUs (AMD EPYC).", "r²SCAN DFPT Raman tensors and χ⁽²⁾ with their ground state (12 atoms, 4×4×4 k-mesh, 9×9×9 k-mesh for the density and further k-points of its own for the field's response): 21 min on 16 vCPUs (AMD EPYC).", "Together these used 7.2 vCPU-hours."]}}